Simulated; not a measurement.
{"property": "capture of carriers at a defect's level", "host": "3C-SiC", "formula": "SiC", "space_group": "F-43m", "defect": "Mg on a site of Si", "symbol": "Mg_Si", "level": "(0/-1)", "series": ["Capture at the levels of Mg_Si in 3C-SiC", "Capture at the (0/-1) level of Mg_Si in 3C-SiC, alone and with a neighbouring defect", "Capture at the (0/-1) level of defects on a site of Si in 3C-SiC", "Capture at the (0/-1) level of Mg on a group-IV site, in several hosts"], "method": "Every value is calculated by DFT, and not measured, in our plane-wave PAW DFT code. Each is under its method's name: the screened hybrid HSE06; DD-r²SCAN, which is r²SCAN with a share of 1/ε∞ = 0.153 of unscreened exact exchange; the middle-range hybrid HISS; or plain r²SCAN, whose gap is too narrow. The cell has 216 sites, on r²SCAN's lattice, with a shifted 2×2×2 k-mesh and smooth cutoffs centred on 390 eV (HSE06, DD-r²SCAN, HISS and r²SCAN). Each charge's start came from a search of many sites, shapes and spins in r²SCAN and HSE06. HSE06 relaxed those starts. To find two states that a downhill path joins, one charge's structure is then given the other charge and relaxed. Each method relaxed both states at those spins, and followed each along the line through the minima, with closed shells kept unpolarised. Lower electronic states were searched for at both minima's structures, and not at the other points. The points take a looser SCF tolerance than the default, which moved a test's energy by under 0.2 meV. Where the carrier leaves its orbital on the defect, the difference of the two curves is extended as a straight line. Levels have Kumagai and Oba's correction (Phys. Rev. B 89, 195205), and count from that method's own band edges. The ions beyond the cell are added, as a second vibration that a point charge displaces, to the relaxation energies, Huang–Rhys factors, light, barriers and cross-sections. Cross-sections follow Alkauskas, Yan and Van de Walle (Phys. Rev. B 90, 075202), on each method's anharmonic curves. All take HSE06's electron–phonon coupling with the bands within 26 meV of the edge, uncorrected for the cell's charge, and a point charge's Sommerfeld factor at HSE06's harmonic mean mass. That analysis is by our own code. There is no spin–orbit coupling, dispersion term, vibrational entropy or narrowing of the gap by vibrations.", "lab_check": {"result": "This kind missed most of the marks that were set before it was compared with measurements. Only its levels passed. The figures are HSE06's, mostly for Si, Ge and GaN, and no gate oxide or silicon nitride was checked.", "levels": "Passed in HSE06 and DD-r²SCAN, and missed in the other two. 55 of 57 were found, and missed by 0.13 eV on average (10% of the gap), and by up to 0.67. DD-r²SCAN's missed by 0.13, HISS's by 0.18 and r²SCAN's by 0.28. Differences within a host missed by 0.14 eV, which is 90% of their mean size, though those over 0.2 eV had the right sign in 93% of pairs. The only three in oxides (Ga₂O₃ and ZnO) were all about 0.4 eV too shallow (34 to 71% of their depth). HSE06's gaps of GaN and AlN are 8% too narrow, and the other hybrids' 5 to 16% too wide. Oxides' gaps may be further off.", "relaxation_energies": "Missed. 20 were too large by 0.17 eV on average (53% of the measured mean), as an offset and not a factor, and the other hybrids' were larger still. In GaN about 0.07 eV of that comes from how the measured ones are defined. Changes within a host were good to 28%, and those over 0.1 eV had the right sign in 96% of pairs. Ten phonon energies were 37% too low, largely as they leave out the ions beyond the cell.", "light": "Missed. All 16 energies were too low, by 0.45 eV on average (17%; DD-r²SCAN's missed by 12% and HISS's by 11%) and by up to 1.3 in ZnO, though changes over 0.2 eV within a host all had the right sign. Ten widths in GaN were within 11% on average, but their order was unreliable.", "cross_sections": "Missed badly. 30 of 44 got a value. The 16 that release under three times their relaxation energy were off by a median factor of 10, and by up to 10⁵. The other 14 were off by a median factor of about 6,000, and by up to 10¹⁰ or more, nearly all too low, as were all 7 at attractive centres.", "barriers": "Missed. The cross-sections' own had a value for only 11, which missed by 0.02 eV on average, or as much as their size. Of the 16 classical barriers on the curves, 8 were under 0.1 eV, and the rest were 0.12 to 2.3 eV. So a high barrier or a small cross-section here doesn't show that the real capture is slow."}, "known_error": "A random sample, of 69 levels of 25 defects, was repeated in HSE06 in a cell about twice as large, at one k-point. In gaps over 2 eV the levels moved by 0.3% of the gap on average, the relaxation energies by 1.5% of their mean and the barriers by 5% of theirs. In narrower gaps those were 1.3%, 7% and 27%, the last mostly in a few cases. Cross-sections typically moved under twofold, but at worst by over 10⁵ (in Ge). By the later, fuller set of those repeats, about one in nine distances between the minima, and one in seven Huang–Rhys factors, moved by 10% or more. Searching 26 crossings in all coordinates changed their barriers by about 20% of their mean, and lowered 5 by over 0.1 eV. In a small cell, VASP's HSE06 repeated 172 sums of the two relaxation energies to 0.3% of their mean in the wider gaps, and to 0.5% in the narrower. In one more it ended in another electronic state, and was 55% higher. A barrier that rests on an extended curve is rough. Searching 47 defects again, with three times the random moves, found a state that was over 0.1 eV lower at 5 of their 154 stable charges (3%), all in oxides.", "definitions": "Q is the mass-weighted distance along the straight line from the higher charge's minimum (x = 0) to the lower's (x = 1). A charge's relaxation energy is its energy at the other's structure above its own minimum. Its phonon energy is from the cell's curvature along Q about that minimum, and its Huang–Rhys factor counts the phonons in its relaxation. A barrier on the curves is the least classical energy at which the two states meet, with the carrier at its band's edge. Tunnelling or a crossing off the line can make a real activation energy far lower, and a repulsive centre's field adds to it. Marcus's is (released − λ)²/4λ, for the mean relaxation energy λ, where the two are within twofold. A capture is inverted if it releases more than the final charge's relaxation energy. Light's energies are vertical ones, between the level and that band's edge. They're given where they lie in the gap and both charges keep the carrier on the defect, and don't show that it glows. A width is at half height, for a Gaussian. It takes one vibration along the line for all those in the cell, and so is narrower than they would give wherever soft and stiff ones both take part. A cross-section is for direct capture by many phonons alone, into one final structure, and is the coefficient over √(3kT/m), with the density-of-states mass. It leaves out capture through excited or hydrogen-like states, other vibrations, Auger capture and light, so a real one can be far larger. The carrier is taken to be in its band, though many oxides trap holes by themselves. A host's atom between the sites, with an empty site beside it, has sometimes just swung aside by about 1 Å, with its bonds whole. A small v is a vacancy.", "notes_with_values_in_HSE06_unless_they_name_another_method": ["Some of these results are doubtful; see the notes after them."], "band_gap_eV": {"HSE06": 2.23, "DD-r²SCAN": 2.6, "HISS": 2.75, "r²SCAN": 1.72}, "level_above_valence_band_eV": {"HSE06": 0.79, "DD-r²SCAN": 0.96, "HISS": 1.04, "r²SCAN": 0.55}, "distance_between_the_minima_u½Å": {"HSE06": 0.81, "DD-r²SCAN": 0.78, "HISS": 0.85, "r²SCAN": 0.65}, "longest_move_of_an_atom_Å": {"HSE06": 0.05, "DD-r²SCAN": 0.08, "HISS": 0.09, "r²SCAN": 0.06}, "part_of_each_relaxation_energy_from_ions_beyond_the_cell_eV": 0.08, "states": [{"charge": 0, "net_spin_μB": 2, "structure_in_HSE06": "One Mg lies on a 4-fold site of Si, with 4 C at 2.03 to 2.14 Å.", "relaxation_energy_eV": {"HSE06": 0.3, "DD-r²SCAN": 0.34, "HISS": 0.42, "r²SCAN": 0.19}, "phonon_energy_meV": {"HSE06": 46, "DD-r²SCAN": 61, "HISS": 64, "r²SCAN": 56}, "Huang_Rhys_factor": {"HSE06": 5.4, "DD-r²SCAN": 4.9, "HISS": 6.0, "r²SCAN": 2.5}}, {"charge": -1, "net_spin_μB": 1, "structure_in_HSE06": "One Mg lies on a 4-fold site of Si, with 4 C at 2.06 to 2.20 Å.", "relaxation_energy_eV": {"HSE06": 0.38, "DD-r²SCAN": 0.36, "HISS": 0.46, "r²SCAN": 0.22}, "phonon_energy_meV": {"HSE06": 65, "DD-r²SCAN": 67, "HISS": 69, "r²SCAN": 63}, "Huang_Rhys_factor": {"HSE06": 5.3, "DD-r²SCAN": 4.8, "HISS": 6.2, "r²SCAN": 2.9}}], "electron_capture": {"reaction": "Mg_Si(0) + e⁻ → Mg_Si(-1)", "centre": "neutral", "energy_released_eV": {"HSE06": 1.43, "DD-r²SCAN": 1.65, "HISS": 1.71, "r²SCAN": 1.18}, "barrier_rests_on_an_extended_curve_in": "HSE06, DD-r²SCAN and HISS", "barrier_on_the_curves_eV": {"DD-r²SCAN": "1.1 to 2.5, by where the extension begins", "r²SCAN": "not found, as the level stops moving"}, "Marcus's_barrier_eV": {"HSE06": 0.87, "DD-r²SCAN": 1.22, "HISS": 0.91, "r²SCAN": 1.18}, "emitted_light_eV": {"HSE06": 1.05, "DD-r²SCAN": 1.29, "HISS": 1.25, "r²SCAN": 0.96}, "its_width_at_0_K_eV": {"HSE06": 0.42, "HISS": 0.43, "r²SCAN": 0.27}, "absorbed_light_that_frees_the_carrier_eV": {"HSE06": 1.73, "DD-r²SCAN": 1.98, "HISS": 2.14, "r²SCAN": 1.36}, "doubts_on_the_cross_section": "In HSE06 the capture releases over three times its relaxation energy, where one vibration gives far too little, and other routes usually take over.", "direct_multiphonon_cross_section_at_300_K_cm²": {"HSE06": 3.8e-21, "HISS": 1.9e-22}, "its_range_among_the_hybrids_in_decades": 1.3, "in_HSE06": {"coupling_eV_per_u½Å": 0.0065, "coupling_taken_at": "Mg_Si(0)", "Sommerfeld_factor_at_300_K": 1.0, "coefficient_at_300_K_cm³_per_s": 7.9e-14, "cross_section_cm²": {"150 K": 1.9e-21, "450 K": 1e-20}, "its_activation_energy_near_300_K_eV": 0.05}}, "hole_capture": {"reaction": "Mg_Si(-1) + h⁺ → Mg_Si(0)", "centre": "attractive", "energy_released_eV": {"HSE06": 0.79, "DD-r²SCAN": 0.96, "HISS": 1.04, "r²SCAN": 0.55}, "barrier_rests_on_an_extended_curve_in": "HSE06, DD-r²SCAN, HISS and r²SCAN", "Marcus's_barrier_eV": {"HSE06": 0.15, "DD-r²SCAN": 0.27, "HISS": 0.2, "r²SCAN": 0.15}, "emitted_light_eV": {"HSE06": 0.49, "DD-r²SCAN": 0.62, "HISS": 0.62, "r²SCAN": 0.36}, "its_width_at_0_K_eV": {"HSE06": 0.34, "DD-r²SCAN": 0.35, "HISS": 0.39, "r²SCAN": 0.27}, "absorbed_light_that_frees_the_carrier_eV": {"HSE06": 1.18, "DD-r²SCAN": 1.31, "HISS": 1.5, "r²SCAN": 0.77}, "doubts_on_the_cross_section": "An attractive centre often captures much faster through its hydrogen-like states.", "direct_multiphonon_cross_section_at_300_K_cm²": {"HSE06": 5.6e-15, "DD-r²SCAN": 1.4e-15, "HISS": 2.8e-15, "r²SCAN": 6.3e-15}, "its_range_among_the_hybrids_in_decades": 0.6, "in_HSE06": {"coupling_eV_per_u½Å": 0.052, "coupling_taken_at": "Mg_Si(0)", "Sommerfeld_factor_at_300_K": 11.0, "coefficient_at_300_K_cm³_per_s": 5e-08, "cross_section_cm²": {"150 K": 9.4e-15, "450 K": 5.1e-15}, "its_activation_energy_near_300_K_eV": -0.01}}, "agreement_between_methods": {"the_level_lies": {"in the gap's lower half": "HSE06, DD-r²SCAN, HISS and r²SCAN"}, "the_lower_barrier_on_the_curves_is": {"the hole's": "HSE06 and HISS"}, "the_electron's_capture_is": {"inverted": "HSE06, DD-r²SCAN, HISS and r²SCAN"}, "the_hole's_capture_is": {"inverted": "HSE06, DD-r²SCAN, HISS and r²SCAN"}, "range_of_λ_among_the_hybrids_as_percent_of_its_mean": 27}, "atoms_in_HSE06": {"orbital_that_takes_the_carrier": "By Löwdin's projections at x = 0.5 and one k-point, which can make like atoms differ, it has 32% on C3 (mostly p) and 30% on C2 (mostly p), and 7% on the half of the atoms that is furthest from the defect.", "bonds_and_near_distances_that_change_most_Å_from_0_to_-1": ["C3–Mg1 2.134 → 2.061", "C2–Mg1 2.134 → 2.061", "C4–Mg1 2.135 → 2.201", "Si2–C3 1.860 → 1.816", "C2–Si1 1.860 → 1.816", "C3–Si4 1.860 → 1.831"], "columns": "atom | place at x = 0, in Å from the defect's middle | move to x = 1, in Å | moments at x = 0 and 1, in μB | Bader charges likewise", "nearest_atoms": ["Mg1 | 0.00 0.00 0.00 | 0.00 0.00 -0.05 | 0.12 0.06 | 1.61 1.62", "C1 | -1.18 -1.17 1.18 | 0.01 0.01 0.02 | 0.01 0.03 | -2.88 -2.87", "C2 | 1.25 -1.19 -1.25 | -0.02 0.02 0.04 | 0.35 0.03 | -2.55 -2.87", "C3 | -1.19 1.25 -1.25 | 0.02 -0.02 0.04 | 0.35 0.03 | -2.55 -2.87", "C4 | 1.25 1.25 1.19 | 0.01 0.01 0.04 | 0.36 0.46 | -2.54 -2.43", "Si1 | 2.22 -2.18 -0.01 | -0.01 0.01 -0.04 | 0.03 0.00 | 2.86 2.87", "Si2 | -2.18 2.22 -0.01 | 0.01 -0.01 -0.04 | 0.03 0.00 | 2.85 2.87", "Si3 | 0.01 -2.18 -2.22 | 0.04 0.02 0.02 | 0.03 0.01 | 2.85 2.86", "Si4 | -2.18 0.01 -2.22 | 0.02 0.04 0.02 | 0.03 0.01 | 2.86 2.86"]}, "curves_in_HSE06": {"columns": "x | Q in u½Å | the cell's energy in eV above its own minimum, of Mg_Si(0) | of Mg_Si(-1). Brackets mark a point that the curve leaves out, as one charge's electrons are changing their state there or before it, and a dash one that wasn't obtained.", "points": ["-3.34 | -2.71 | 2.600 | –", "-2.53 | -2.06 | 1.410 | –", "-1.83 | -1.49 | 0.674 | –", "-0.86 | -0.70 | 0.124 | (0.596)", "0.00 | 0.00 | 0.000 | 0.304", "0.25 | 0.20 | 0.011 | 0.177", "0.50 | 0.41 | 0.049 | 0.081", "0.75 | 0.61 | 0.118 | 0.021", "1.00 | 0.81 | 0.220 | 0.000", "1.66 | 1.35 | (0.444) | 0.149", "2.31 | 1.88 | – | 0.608", "2.97 | 2.42 | – | 1.405", "3.66 | 2.98 | – | 2.604"]}, "host_crystal": {"primitive_cell_Å": ["2.1783 -2.1783 0.0000", "-2.1783 0.0000 -2.1783", "2.1783 2.1783 0.0000"], "supercell_matrix": [[-3, 0, 3], [-3, 0, -3], [-3, -6, -3]], "nearest_image_Å": 13.1, "means_over_directions_in_r²SCAN": {"optical_permittivity": 6.55, "static_permittivity": 9.86, "mean_longitudinal_optical_phonon_meV": 121}, "masses_of_one_band_and_valley_in_HSE06": {"electron": {"density_of_states": 0.32, "harmonic_mean": 0.28}, "hole": {"density_of_states": 1.7, "harmonic_mean": 0.46}}}, "notes_on_the_results": {"notes_with_values_in_HSE06_unless_they_name_another_method": ["In DD-r²SCAN the range of the electron's barrier includes an extension from a point at which two orbitals seem to mix, which tends to be too high.", "In DD-r²SCAN the carrier changes its orbital on the defect between the minima. The curves keep to one orbital, so barriers beyond that change are less sure.", "In r²SCAN the level stops moving along the line before it reaches the conduction band. An excited state, which an extended curve may follow, or other motions could still take it there, so this doesn't show that electrons are captured slowly.", "In r²SCAN the carrier moves to other atoms on the way to the conduction band, and the curves follow it. Its first orbital might still reach the band."]}, "run_times": ["HSE06 relaxation and search for lower electronic states in our DFT code, 3 runs (216 atoms): 33 to 52 s each on one H100.", "HSE06 in our DFT code: both charges' relaxations, the points of both curves, and the searches for lower electronic states (216 atoms): 366 s on one H100.", "HSE06 relaxation of the perfect supercell, and band edges in the primitive cell, in our DFT code (216 atoms): 14 s on one H200.", "HSE06 electron–phonon couplings with the band edges in our DFT code (216 atoms): 112 s on one H100.", "DD-r²SCAN in our DFT code: both charges' relaxations, the points of both curves, and the searches for lower electronic states (216 atoms): 399 s on one H100.", "DD-r²SCAN relaxation of the perfect supercell, and band edges in the primitive cell, in our DFT code (216 atoms): 19 s on one H200.", "HISS in our DFT code: both charges' relaxations, the points of both curves, and the searches for lower electronic states (216 atoms): 335 s on one H100.", "HISS relaxation of the perfect supercell, and band edges in the primitive cell, in our DFT code (216 atoms): 27 s on one H200.", "r²SCAN in our DFT code: both charges' relaxations, the points of both curves, and the searches for lower electronic states (216 atoms): 1,892 s on 32 vCPUs (AMD EPYC 9755).", "r²SCAN relaxation of the perfect supercell, and band edges in the primitive cell, in our DFT code (216 atoms): 22 s on 32 vCPUs (AMD EPYC)."]}